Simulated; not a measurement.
{"formula": "C3H8Cl5N2NaO2Os", "space_group": "P-1", "property": "surface energy and band edges", "of": {"face": "(1 0 0)", "termination": "Cl (out of H2ClO), with H2O (out of H2ClO) at 0.46 Å and Cl at 0.63 Å beneath it as cut"}, "method": {"name": "r²SCAN+rVV10 on a slab, with HSE06 for the band edges that are marked so", "program": "dft", "known_error": "Magnets with a gap are untested, and on ten faces of other crystals ionisation energies were on average 0.8 eV too low in r²SCAN and 0.4 eV off in HSE06, and up to 1.7 and 1.1 too low."}, "notes": ["The slab was started in the crystal's magnetic order, and no other was tried at the face.", "The band edges are the crystal's own, and leave out the face's states in the gap.", "Layers, chains or molecules can stay where the learned potential left them, with forces under the limit, so the outer atoms' moves are unsure.", "The moments are sizes, for each element's outermost atoms, however deep those lie. Each is within a sphere whose radius is about 0.4 of its atom's shortest bond, so a change in that bond at the face changes the value by that alone.", "The cut isn't flat, but goes round some atoms.", "The slab's atoms weren't shaken in DFT, so any distortion that orders the orbitals at the face may have been missed. In our tests with a U on six faces whose ions have a choice of orbitals, shaking lowered two surface energies, by 12 and 23%.", "The slab is bare and stoichiometric. A learned potential (PET-OMat) chose its cut and starting positions, from which r²SCAN+rVV10 relaxed it, with its middle held. A reconstruction may have been missed.", "The values leave out spin–orbit coupling.", "The remaining notes are on the crystal's structure and ground state.", "Without a U, the gap in r²SCAN+rVV10 of a compound with moments on an open d shell can be several times too narrow.", "The magnetic orders were compared without spin–orbit coupling, which is strong on Os, and can change which is lowest.", "r²SCAN+rVV10 can choose the wrong magnetic order, or give one to a crystal that really has none."], "caution": "Some of these results are doubtful; see the notes after them.", "structure": {"cell": {"a": 6.468, "b": 6.711, "c": 13.463, "alpha": 95.71, "beta": 91.5, "gamma": 95.03}, "sites": [["Na", "2i", 0.248, 0.4515, 0.0217], ["Os", "2i", 0.2586, 0.1953, 0.2649], ["C", "2i", 0.059, 0.2461, 0.5622], ["C", "2i", 0.1211, 0.7299, 0.4922], ["C", "2i", 0.2088, 0.2186, 0.4916], ["O", "2i", 0.0826, 0.7386, 0.9973], ["O", "2i", 0.4584, 0.3516, 0.8912], ["N", "2i", 0.0762, 0.7459, 0.5887], ["N", "2i", 0.1256, 0.2246, 0.3993], ["H", "2i", 0.0764, 0.248, 0.642], ["H", "2i", 0.0988, 0.8419, 0.0536], ["H", "2i", 0.1171, 0.8066, 0.9389], ["H", "2i", 0.1709, 0.7285, 0.6482], ["H", "2i", 0.274, 0.6998, 0.4682], ["H", "2i", 0.3697, 0.1928, 0.5009], ["H", "2i", 0.4489, 0.3974, 0.8252], ["H", "2i", 0.4768, 0.2095, 0.8786], ["Cl", "2i", 0.0272, 0.0225, 0.7985], ["Cl", "2i", 0.0863, 0.4639, 0.2167], ["Cl", "2i", 0.4195, 0.1438, 0.1088], ["Cl", "2i", 0.4344, 0.9375, 0.3171], ["Cl", "2i", 0.4677, 0.5673, 0.6751]], "relaxed_in": "r²SCAN+rVV10", "starting_structure": "a measured one from the Crystallography Open Database", "slab": {"atoms": 264, "thickness_A": 19.3, "surface_cell": {"a": 13.46, "b": 13.42, "gamma": 84.3}}}, "values": {"surface_energy_J_per_m2": 0.26, "ionisation_energy_eV": 6.04, "electron_affinity_eV": 5.41, "ionisation_energy_hse06_eV": 7.15, "electron_affinity_hse06_eV": 5.4, "gap_at_face_eV": 0.2, "filled_surface_states_above_valence_top_eV": 0.31, "empty_surface_states_below_conduction_bottom_eV": 0.12, "tensile_surface_stress_averaged_over_directions_N_per_m": -0.1, "outer_atoms_move_out_from_slab_middle_A": {"Cl": 0.02}, "moment_within_spheres_of_topmost_atoms_μB": {"Os": 1.02}, "their_moment_within_spheres_in_the_crystal_μB": {"Os": 0.94}}, "ground_state": {"method": "r²SCAN+rVV10", "program": "dft", "energy_above_hull_meV_per_atom": 174, "magnetic_order": "antiferromagnetic"}, "notes_on_the_results": {"notes": ["Relaxing moves H atoms by up to 1.5 Å, so the values are of a face that has rearranged, and may no longer end as it was cut.", "The cut breaks 2.2 Na–O (2.42 Å) bonds per nm², besides 2.2 H–Cl (2.32 Å) contacts and 4.4 H···Cl (2.42 to 2.54 Å) hydrogen bonds, for the two new faces together.", "Another cut of this face gives 0.22 J/m²."]}, "run_times": {"this_property": ["The learned potential PET-OMat, first guess at the structure, which DFT may not use (88 atoms): 35 s on 4 vCPUs (AMD EPYC).", "The learned potential PET-OMat, screening and relaxations of candidate slabs, 5 runs: from 10 s (at most 96 atoms) to 29 min (at most 200 atoms, 6 faces) on 16 vCPUs (AMD EPYC), summing to 54 min.", "r²SCAN+rVV10 relaxation in a fixed cell, 7 runs (spin-polarised, cell with vacuum): from 3.8 min (88 atoms, 9 k-points, 18 steps) to 12 min (176 atoms, 4 k-points, 17 steps) on 16 vCPUs (AMD EPYC), summing to 52 min.", "r²SCAN+rVV10 relaxation in a fixed cell, 2 runs (264 atoms, spin-polarised, cell with vacuum): 9.0 min (4 k-points, 7 steps) and 20 min (9 k-points, 8 steps) on 32 vCPUs (Intel Xeon).", "r²SCAN+rVV10 single point, 15 runs (spin-polarised): from 51 s (88 atoms, 4 k-points, cell with vacuum) to 8.6 min (264 atoms, 9 k-points, cell with vacuum) on 16 vCPUs, summing to 52 min.", "r²SCAN+rVV10 single point (264 atoms, 25 k-points, spin-polarised, cell with vacuum): 15 min on 32 vCPUs (Intel Xeon).", "r²SCAN+rVV10 single point with band energies, 5 runs (spin-polarised): from 21 s (88 atoms, 8 k-points, bands at 1 k-point) to 14 min (264 atoms, 9 k-points, bands at 14 k-points, cell with vacuum) on 16 vCPUs (AMD EPYC), summing to 32 min.", "r²SCAN+rVV10 single point with band energies (264 atoms, 25 k-points, bands at 14 k-points, spin-polarised, cell with vacuum): 20 min on 32 vCPUs (Intel Xeon).", "HSE06 single point with band energies (88 atoms, 4 k-points, bands at 5 k-points, spin-polarised): 5.5 min on 32 vCPUs (Intel Xeon).", "HSE06 single point, 4 runs (spin-polarised, cell with vacuum): from 4.2 min (88 atoms, 4 k-points) to 35 min (176 atoms, 4 k-points) on 16 vCPUs (AMD EPYC), summing to 70 min.", "Together these used 106 vCPU-hours.", "These runs were for 4 cuts of its faces together."]}}